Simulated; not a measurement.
{"formula": "Ba2Pd4In3Sn", "space_group": "P-4m2", "property": "Bader charges", "method": {"name": "r²SCAN, with Bader's analysis of the density", "program": "our DFT code", "known_error": "In our tests on over 100 crystals, our DFT code's and VASP's mean charges of an element differed by 0.01 e in the median, and by about 0.3 e at most, in perchlorates, where our DFT code's match a calculation with all the electrons."}, "notes": ["Sites are numbered by element in the order of the structure's list, and are given only where an element's atoms differ by 0.05 e or more.", "A Bader charge is not an oxidation state: in a salt it's usually smaller, and in an alloy it also counts how the atoms share the space.", "Our own script averages the atoms' charges, and gives any maximum of the density on a bond between two like atoms of a non-metal or metalloid to those atoms.", "Electrons between the atoms, as in an electride, count as an atom's unless the density has a maximum there.", "The values leave out spin–orbit coupling."], "values": {"mean_charges_e": {"Ba": 1.29, "Pd": -0.87, "In": 0.28, "Sn": 0.09}, "charges_of_unlike_sites_e": {"Pd1": -0.78, "Pd2": -0.78, "Pd3": -0.96}, "mean_basin_volumes_Å3": {"Ba": 26.7, "Pd": 25.0, "In": 22.6, "Sn": 25.4}}, "structure": {"cell": {"a": 4.826, "c": 10.595}, "sites": [["Ba", "2g", 0, 0.5, 0.239], ["Pd", "1a", 0, 0, 0], ["Pd", "1b", 0.5, 0.5, 0], ["Pd", "2g", 0, 0.5, 0.6235], ["In", "1c", 0.5, 0.5, 0.5], ["In", "2g", 0, 0.5, 0.8822], ["Sn", "1d", 0, 0, 0.5]], "relaxed_in": "r²SCAN", "starting_structure": "a calculated one from the Alexandria database"}, "ground_state": {"method": "r²SCAN", "program": "our DFT code", "energy_above_hull_meV_per_atom": 23, "magnetic_order": "none"}, "run_times": {"this_property": ["Our DFT code, r²SCAN single point with Bader charges (10 atoms, 384 k-points): 45 s on 4 vCPUs (AMD EPYC)."]}}